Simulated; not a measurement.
{"formula": "Si2ON2", "space_group": "Cmc2_1", "property": "the elastic constants, and the bulk, shear and Young's moduli, in a hybrid", "method": {"name": "small strains in a hybrid, starting from the crystal as relaxed in PBE0", "program": "dft", "run_in": "PBE0", "as_run": ["The DFT code strained the relaxed crystal in PBE0. Its stresses are corrected for a coarse k-mesh by runs of r²SCAN."], "in_general": "The crystal is strained slightly along each independent direction, in the hybrid that relaxed it and its own magnetic order. Each cell's atoms are relaxed on a coarse k-mesh, and r²SCAN's change of stress on a fine one corrects for that, except in a magnetic or correlated insulator, or where a strain nearly closes r²SCAN's gap. The moduli are Hill's means at 0 K. The DFT code relaxes the crystal and each strained cell's atoms, and gives the stresses. Our own scripts combine them and fit the constants."}, "notes": ["The DFT code strained the relaxed crystal in PBE0. Its stresses are corrected for a coarse k-mesh by runs of r²SCAN."], "values": {"bulk_modulus_in_GPa": 145, "shear_modulus_in_GPa": 102, "Young's_modulus_in_GPa": 248}, "structure": {"cell": {"a": 8.886, "b": 5.508, "c": 4.858}, "sites": [["Si", "8b", 0.1771, 0.1501, 0], ["O", "4a", 0, 0.2067, 0.0487], ["N", "8b", 0.2198, 0.1235, 0.6559]], "relaxed_in": "PBE0", "starting_structure": "a measured one from the Crystallography Open Database"}, "notes_on_the_results": {"notes": ["Elastic constants in GPa (atoms relaxed under strains of about 1%, x along a and y in the plane of a and b): C₁₁ = 337, C₁₂ = 90.7, C₁₃ = 58.4, C₂₂ = 261, C₂₃ = 38.7, C₃₃ = 338, C₄₄ = 144, C₅₅ = 64.2, C₆₆ = 79.9.", "A polycrystal, by Hill's mean: bulk modulus 145 GPa, shear modulus 102 GPa, Young's modulus 248 GPa, Poisson's ratio 0.21.", "Held at PBE0's lattice and not its own, and with its atoms relaxed, r²SCAN gives a bulk modulus of 137 GPa and a shear modulus of 102 GPa."]}, "run_times": {"this_calculation": ["r²SCAN relaxation in a fixed cell for the elastic constants (10 atoms, 160 k-points, 5 steps): 11 s on 4 vCPUs (AMD EPYC).", "r²SCAN relaxation in a fixed cell for the elastic constants, 6 runs (10 atoms, 160 k-points): from 6 s to 10 s (both of those: 5 steps) on 16 vCPUs, summing to 46 s.", "PBE0 relaxation in a fixed cell for the elastic constants, 6 runs (10 atoms, 36 k-points): from 6 s (3 steps) to 19 s (4 steps) on 16 vCPUs, summing to 60 s.", "r²SCAN single point for the elastic constants, 12 runs (10 atoms): from 3 s (36 k-points) to 6 s (160 k-points) on 4 vCPUs (AMD EPYC), summing to 65 s.", "Together these used 33 vCPU-minutes."]}}